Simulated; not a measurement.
{"formula": "SrRhZn", "space_group": "P4/nmm", "property": "orbital make-up of the electronic states", "method": {"name": "r²SCAN, with Löwdin's projections of the states", "program": "our DFT code", "known_error": "In our tests on 61 crystals, our DFT code and VASP agreed within 0.05 eV on a centre and 1 point on a share nine times in ten, but another choice of orbitals often changes a share by 10 to 60% of itself, and typically moves a centre by 0.1 eV, or by 0.3 for an early metal's d and 0.7 for a metal's p."}, "notes": ["Our DFT code projects the states on free atoms' orbitals, made orthogonal by Löwdin's method, and our own script averages over energy, so counts and shares are approximate.", "A shell's centre is the mean energy of the middle 80% of its filled states, over all its element's atoms, and its marks are the means around their 10% and 90% points. Its count includes its share of the bonds, so a formally empty shell has one too.", "In our tests against measurement (in arXiv:1505.05245 and arXiv:2007.11150), r²SCAN put the d states of Zn and Cd 1.6 to 3.2 eV too high.", "Energies are from the Fermi level, and states are counted down to −12 eV, or −17 for Zn 3d. A shell may have gaps between its marks, so its centre is a mean and needn't be a level. Weight in a distant band can pull a mark far out, and the centre too.", "Densities of states are of both spins, and are converged to about 5%, except beside narrow peaks and in dips. Those at the Fermi level are averaged over about 0.1 eV, so beside a steep edge they take in its tail.", "The rest of the states lies in shells that aren't named, such as most elements' outer s, or in no orbital, as between the atoms. Most metals' empty p shells aren't projected on, so their neighbours' counts and shares take in part of that weight.", "The empty d shell of Sr is projected on for the shares, and not for the counts.", "The d shell of Sr is wide enough to take in part of the neighbours' states, so its weight at the Fermi level can be too high."], "caution": "The crystal's structure or ground state is in some doubt; see the notes after the results.", "values": {"filled_shells": {"Rh 4d": {"electrons_per_atom": 8.9, "centre_eV": -1.98, "lower_mark_eV": -3.6, "upper_mark_eV": -1.0}, "Zn 3d": {"electrons_per_atom": 10.0, "centre_eV": -6.99, "lower_mark_eV": -7.1, "upper_mark_eV": -6.9}}, "states_at_the_fermi_level_per_eV_per_atom": 0.37, "mean_states_per_eV_per_atom_in_ranges_from_the_fermi_level": {"−1.5 to 0 eV": 0.84, "−0.3 to 0 eV": 0.38, "0 to 0.3 eV": 0.49, "0 to 1.5 eV": 0.61}, "shares_at_the_fermi_level_percent": {"Sr 4d": 37, "Rh 4d": 25, "Zn 3d": 1, "the rest": 38}, "states_at_the_fermi_level_per_eV_per_atom_of_its_element": {"Sr 4d": 0.41, "Rh 4d": 0.27, "Zn 3d": 0.006}}, "structure": {"origin_choice": 2, "cell": {"a": 4.552, "c": 6.842}, "sites": [["Sr", "2c", 0.25, 0.25, 0.3031], ["Rh", "2a", 0.75, 0.25, 0], ["Zn", "2c", 0.25, 0.25, 0.8386]], "relaxed_in": "r²SCAN", "starting_structure": "a guess, made by putting other elements into another crystal's structure, and relaxing or resizing it with learned potentials"}, "ground_state": {"method": "r²SCAN", "program": "our DFT code", "energy_above_hull_meV_per_atom": 11, "magnetic_order": "none"}, "notes_on_the_results": {"notes": ["Within 1.5 eV of the Fermi level the density of states, per eV and atom and averaged over about 0.1 eV, is highest (1.80) at −1.35 eV. It stays above half of that from −2.93 to −0.98 eV, which reaches beyond those 1.5 eV. Within 1.5 eV of the Fermi level it is lowest (0.30) at +0.65 eV.", "The remaining notes are on the crystal's structure and ground state.", "Learned potentials relaxed some other structures of this formula and put them higher, and DFT didn't calculate them, so one may still be lower."]}, "run_times": {"this_property": ["Our DFT code, r²SCAN single point with density of states, 2 runs (6 atoms, 320 k-points, 2,250-point k-mesh for the density of states): 37 to 39 s each on 4 vCPUs (AMD EPYC).", "Of these, the runs added for the analysis of the shells (methods run: r²SCAN) used 2.6 vCPU-minutes.", "Of these, the runs added for the analysis of the Fermi level (methods run: r²SCAN) used 2.5 vCPU-minutes.", "A calculation may also rest on runs that weren't added for it."]}}